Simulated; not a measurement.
{"formula": "CaNi4Ir", "space_group": "Cmmm", "property": "orbital make-up of the electronic states", "method": {"name": "r²SCAN, with Löwdin's projections of the states", "program": "our DFT code", "known_error": "In our tests on 61 crystals, our DFT code and VASP agreed within 0.05 eV on a centre and 1 point on a share nine times in ten, but another choice of orbitals often changes a share by 10 to 60% of itself, and typically moves a centre by 0.1 eV, or by 0.3 for an early metal's d and 0.7 for a metal's p."}, "notes": ["Our DFT code projects the states on free atoms' orbitals, made orthogonal by Löwdin's method, and our own script averages over energy, so counts and shares are approximate.", "A shell's centre is the mean energy of the middle 80% of its filled states, over all its element's atoms, and its marks are the means around their 10% and 90% points. Its count includes its share of the bonds, so a formally empty shell has one too.", "Energies are from the Fermi level, and states are counted down to −12 eV. A shell may have gaps between its marks, so its centre is a mean and needn't be a level. Weight in a distant band can pull a mark far out, and the centre too.", "Densities of states are of both spins, and are converged to about 5%, except beside narrow peaks and in dips. Those at the Fermi level are averaged over about 0.1 eV, so beside a steep edge they take in its tail.", "The rest of the states lies in shells that aren't named, such as most elements' outer s, or in no orbital, as between the atoms. Most metals' empty p shells aren't projected on, so their neighbours' counts and shares take in part of that weight.", "The empty d shell of Ca is projected on for the shares, and not for the counts.", "The d shell of Ca is wide enough to take in part of the neighbours' states, so its weight at the Fermi level can be too high.", "These states are calculated without spin–orbit coupling, which would split Ir 5d.", "The remaining notes are on the crystal's structure and ground state.", "r²SCAN can give a metal moments that are too large, or that the real one lacks, and can choose the wrong order."], "values": {"filled_shells": {"Ni 3d": {"electrons_per_atom": 8.8, "centre_eV": -1.92, "lower_mark_eV": -3.7, "upper_mark_eV": -0.5}, "Ir 5d": {"electrons_per_atom": 8.2, "centre_eV": -2.95, "lower_mark_eV": -4.9, "upper_mark_eV": -0.6}}, "states_at_the_fermi_level_per_eV_per_atom": 0.97, "mean_states_per_eV_per_atom_in_ranges_from_the_fermi_level": {"−1.5 to 0 eV": 1.92, "−0.3 to 0 eV": 1.14, "0 to 0.3 eV": 0.87, "0 to 1.5 eV": 0.58}, "shares_at_the_fermi_level_percent": {"Ni 3d": 67, "Ir 5d": 22, "Ca 3d": 2, "the rest": 8}, "states_at_the_fermi_level_per_eV_per_atom_of_its_element": {"Ca 3d": 0.14, "Ni 3d": 0.97, "Ir 5d": 1.29}}, "structure": {"cell": {"a": 4.909, "b": 8.745, "c": 3.953}, "sites": [["Ca", "2a", 0, 0, 0], ["Ni", "4f", 0.25, 0.25, 0.5], ["Ni", "4i", 0, 0.3291, 0], ["Ir", "2c", 0.5, 0, 0.5]], "relaxed_in": "r²SCAN", "starting_structure": "a calculated one, made by putting other elements into a structure from the Materials Project or the Crystallography Open Database and relaxing it with the learned potential PET-OMat"}, "ground_state": {"method": "r²SCAN", "program": "our DFT code", "energy_above_hull_meV_per_atom": 76, "magnetic_order": "ferromagnetic"}, "notes_on_the_results": {"notes": ["Within 1.5 eV of the Fermi level the density of states, per eV and atom and averaged over about 0.1 eV, is highest (2.48) at −1.30 eV. Within 1.5 eV of the Fermi level it is lowest (0.30) at +1.35 eV."]}, "run_times": {"this_property": ["Our DFT code, r²SCAN single point with density of states, 2 runs (6 atoms, 576 k-points, 3,825-point k-mesh for the density of states, spin-polarised): 38 to 42 s each on 16 vCPUs (AMD EPYC).", "Of these, the runs added for the analysis of the shells (methods run: r²SCAN) used 10 vCPU-minutes.", "Of these, the runs added for the analysis of the Fermi level (methods run: r²SCAN) used 11 vCPU-minutes.", "A calculation may also rest on runs that weren't added for it."]}}